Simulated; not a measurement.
{"subject": "A step of wet etching: the Si–O bond of SiF₃–OSi(OH)₃, attacked in water by HF with HCl, with 3 further water molecules", "context": "The cluster is a free molecule that stands for one site of SiO₂, with no lattice to hold it. The etchant is met in HF–HCl cleans. Clusters and etchants are crossed systematically, so this needn't be a workable etch, and one step's rate isn't a film's etch rate.", "cluster_smiles": "O[Si](O)(O)[O:2][Si:1](F)(F)F", "etchant_smiles": "[FH:3].Cl", "numbered_atoms": "1 is the centre, 2 leaves it, and 3 or an atom like it attacks. Protons on N, O, S and halogens are free to move, so the names are of the starting forms.", "total_charge": 0, "method": {"search": "A learned potential (OrbMol-v2), with a correction for the solvent that we fitted to DFT, searched at random for the complexes, intermediates and saddles, with protons passing directly or by way of the other molecules. It kept only paths on which the named etchant breaks the named bond, though a water may bind the centre too, and which leave the cluster's other bonds whole. So an attack by another of the molecules, on another bond or on a capping group may be faster. Most of that search ran on a quicker network that we taught to copy the potential, which then refined the lowest. All structures are closed shells, so no path by way of radicals, or of the solid's own electrons and holes, was searched.", "structures_and_vibrations": "B3LYP-D4 in PySCF, in a C-PCM continuum of water with SMD's radii (but at least 2 Å for metals), then converged the lowest candidates, followed each saddle downhill to both its ends by relaxations in short steps, and gave the vibrations, by differences of its forces. Its basis is def2-SVP on H to F, and def2-TZVP on heavier atoms without the main groups' f functions, with diffuse functions on N, chalcogens and halogens. Every structure, vibration and energy here is from DFT or beyond. ", "energies": "Final energies are single points by PySCF, in the def2-TZVPD basis with density fitting, in SMD's continuum of water at 25 °C, with SMD18's radii for Br and I and at least 2 Å for each metal. Elements past Kr have def2's scalar-relativistic core potentials, and there is no other relativity, no spin–orbit coupling and no counterpoise correction. The second continuum is C-PCM, with 1.2 times the van der Waals radii (1.32 Å for H, and at least 2.4 Å for metals) and no surface tensions. The values in a vacuum are on the same structures. There most ions with two or more negative charges don't bind their last electrons, which only the basis holds in. CCSD(T) is a composite estimate of its basis limit in a vacuum, with ωB97M-V's solvation energy added: Hartree–Fock in quadruple zeta, MP2's correlation extrapolated from triple and quadruple zeta (both by PySCF), and Psi4's DLPNO-CCSD(T) less its local MP2 in triple zeta, with its normal cut-offs, but for a tight one on pairs and looser ones on triples. The bases are jun-cc-pV(n+d)Z for H, B to F and Al to Cl, cc-pwCVnZ for the d block, and aug-cc-pwCVnZ less its highest diffuse shell for the heavier p block, with core potentials from Cu on. The d block's outer cores and the heavier p block's d shells are correlated, and other cores are frozen. On 14 small reactions of ours, the local approximation was 0.014 eV (0.6% of their mean size) from canonical CCSD(T) on average, and at most 0.04 eV (3%), and bound every complex a little too weakly.", "charges_and_bond_orders": "Charges, Wiberg's bond orders (both in intrinsic atomic orbitals) and frontier levels are ωB97M-V's in SMD. Atoms are numbered by their lines in that point's own structure, and angles are in degrees.", "free_energies": "A free energy adds to each method's energy the zero-point and thermal terms of a rigid rotor and harmonic oscillator, with Grimme's free-rotor entropy for soft modes, at 1 mol/L. Each state is the lowest arrangement that was found for it, with no symmetry number or entropy of conformers, so values are for one bond. Changes of conformer and of hydrogen bonds, the moves of protons away from an intermediate's centre or within the reactants' and products' complexes, and a metal's uptake of water are all taken to be fast.", "barriers_and_rates": "The barrier is the largest rise in free energy along the path, from the separate reactants, their complex, or any intermediate that is reached before that rise's top. B3LYP-D4, with estimated thermal terms, judges which minima off the path are so reached. But where such a minimum seemed deep enough to raise the barrier, and its way in lay within about 30 kJ/mol of that top, ωB97M-V at 25 °C settles it for all methods. Every method's barrier is along the path that is lowest by ωB97M-V, which needn't be its own lowest. Rates are Eyring's, with no tunnelling or recrossing. The continuum is that of pure water at 25 °C at every temperature, which is a rough stand-in for a hot or concentrated bath, and its own entropy is counted in the energy. Bringing molecules together costs a gas's entropy here, so a barrier from the separate reactants probably grows too fast with temperature, by roughly 15 kJ/mol in 100 K, and these rates give no reliable activation energy."}, "known_errors": "These calculations missed their check against measurements, in every method. On 31 measured rates of molecules in water, ωB97M-V's barriers are 13 kJ/mol (17%) off on average, which is over a hundredfold in rate. It orders 49 of 53 clearly different pairs of molecules' rates rightly, but its differences are about as far off as the measured ones are large. Against 19 etch rates of Si, Ge and their compounds, each taken as one site's barrier, it's 27 kJ/mol (30%) off, and orders only 16 of 21 clear pairs rightly, so it doesn't predict selectivities. Its 22 activation energies are 30 kJ/mol (51%) too low on average. No molecule tested an oxidation, fluoride's attack on Si, or any bond of Si or Ge but Si–O, and nothing tested HfO₂, ZrO₂, a low-k film or any III–V compound but AlN. For Si–O bonds, ωB97M-V's barriers are 13 kJ/mol (19%) too high on average for four methylsiloxanes with H₃O⁺ and OH⁻, but 30 (30%) too low against six etch rates of silica. In our own tests, three new searches in place of the one, with an earlier and less thorough way of following them up, moved 102 barriers by 4 kJ/mol (6%) on average, 13 of them by over 10, and by at most 26. Converging and vibrating the structures again in a triple-zeta basis on every atom moved 21 smaller cases' barriers by 1.2 kJ/mol (1.4%) on average, and by at most 4. The forces leave out the grid's response. Adding it, on a finer grid, moved 34 structures' free energies by 0.3 kJ/mol on average (0.4% of a typical barrier), and by at most 3.", "separate_reactants": {"about": "The zero of every level is the cluster alone at 1 mol/L, and the etchant together with its waters at 1 mol/L, each in the continuum. That leaves out the coming together of Cl⁻, H₃O⁺ and HF from a dilute bath, whose free energy is +45 kJ/mol by ωB97M-V at 1 mol/L, from three waters round each.", "cluster": {"centre": "Si6", "centre's_charge": 2.16, "centre's_neighbours": [{"atoms": "Si6–O5", "group": "O(Si), which leaves", "length_ang": 1.58, "bond_order": 0.79, "charge": -1.03, "hydrogen_bonds_accepted": 0}, {"atoms": "Si6–F7", "group": "F", "length_ang": 1.584, "bond_order": 0.66, "charge": -0.57, "hydrogen_bonds_accepted": 0, "angle_from_the_leaving_atom": 112}, {"atoms": "Si6–F8", "group": "F", "length_ang": 1.582, "bond_order": 0.67, "charge": -0.57, "hydrogen_bonds_accepted": 0, "angle_from_the_leaving_atom": 111}, {"atoms": "Si6–F9", "group": "F", "length_ang": 1.584, "bond_order": 0.66, "charge": -0.57, "hydrogen_bonds_accepted": 0, "angle_from_the_leaving_atom": 112}], "highest_filled_eV": -11.769, "lowest_empty_eV": 0.443, "imaginary_modes_counted_as_real_per_cm": ["36i"]}, "etchant_with_its_waters": {"molecules": "Cl⁻ + HF + H₃O⁺ + 2 H₂O", "highest_filled_eV": -9.801, "imaginary_modes_counted_as_real_per_cm": ["38i"]}}, "mechanism": "associative: the centre takes a new group, and the bond breaks afterwards", "lowest_path_found": [{"point": "the reactants' complex", "molecules": "Si₂H₃O₄F₃ + HF + Cl⁻ + H₃O⁺ + 2 H₂O", "free_energy_at_25_C_kJ_per_mol": {"ωB97M-V": 11.7, "PBE0-D3(BJ)": 9.4, "r²SCAN-D4": 7.7, "LC-ωPBE-D3(BJ)": 14.1, "ωB97M-V in C-PCM": 16.9}, "energy_without_thermal_terms_by_ωB97M-V_kJ_per_mol": -54.7, "centre": "Si6", "centre's_charge": 2.14, "centre's_neighbours": [{"atoms": "Si6–O5", "group": "O(Si), which leaves", "length_ang": 1.582, "bond_order": 0.78, "charge": -1.02, "hydrogen_bonds_accepted": 0}, {"atoms": "Si6–F7", "group": "F", "length_ang": 1.587, "bond_order": 0.66, "charge": -0.57, "hydrogen_bonds_accepted": 0, "angle_from_the_leaving_atom": 111}, {"atoms": "Si6–F8", "group": "F", "length_ang": 1.581, "bond_order": 0.67, "charge": -0.56, "hydrogen_bonds_accepted": 0, "angle_from_the_leaving_atom": 112}, {"atoms": "Si6–F9", "group": "F", "length_ang": 1.582, "bond_order": 0.66, "charge": -0.56, "hydrogen_bonds_accepted": 0, "angle_from_the_leaving_atom": 113}]}, {"point": "saddle 1", "what": "Between the two ends of its descents, Si6–F10 forms and H25 moves from F10 to O14.", "unstable_mode_per_cm": "191i", "that_mode_mostly_changes": ["Si6–F10"], "free_energy_at_25_C_kJ_per_mol": {"ωB97M-V": 26.2, "PBE0-D3(BJ)": 28.4, "r²SCAN-D4": 22.9, "LC-ωPBE-D3(BJ)": 31.2, "ωB97M-V in C-PCM": 36.3}, "energy_without_thermal_terms_by_ωB97M-V_kJ_per_mol": -48.3, "centre": "Si6", "centre's_charge": 2.1, "centre's_neighbours": [{"atoms": "Si6–O5", "group": "O(Si), which leaves", "length_ang": 1.598, "bond_order": 0.75, "charge": -1.02, "hydrogen_bonds_accepted": 0}, {"atoms": "Si6–F7", "group": "F", "length_ang": 1.62, "bond_order": 0.61, "charge": -0.6, "hydrogen_bonds_accepted": 0, "angle_from_the_leaving_atom": 103}, {"atoms": "Si6–F8", "group": "F", "length_ang": 1.592, "bond_order": 0.65, "charge": -0.57, "hydrogen_bonds_accepted": 0, "angle_from_the_leaving_atom": 117}, {"atoms": "Si6–F9", "group": "F", "length_ang": 1.593, "bond_order": 0.65, "charge": -0.57, "hydrogen_bonds_accepted": 0, "angle_from_the_leaving_atom": 119}, {"atoms": "Si6–F10", "group": "F", "length_ang": 2.252, "bond_order": 0.2, "charge": -0.58, "hydrogen_bonds_accepted": 2, "angle_from_the_leaving_atom": 83}], "other_changing_bonds": [{"atoms": "F10–H25", "length_ang": 1.34, "bond_order": 0.25}, {"atoms": "O14–H25", "length_ang": 1.069, "bond_order": 0.57}], "other_imaginary_modes_counted_as_real_per_cm": ["16i"]}, {"point": "intermediate 1", "what": "an adduct", "molecules": "Si₂H₃O₄F₄⁻ + Cl⁻ + 2 H₃O⁺ + H₂O", "free_energy_at_25_C_kJ_per_mol": {"ωB97M-V": 5.9, "PBE0-D3(BJ)": 10.5, "r²SCAN-D4": 6.9, "LC-ωPBE-D3(BJ)": 12.2, "ωB97M-V in C-PCM": 27.1}, "energy_without_thermal_terms_by_ωB97M-V_kJ_per_mol": -82.0, "centre": "Si6", "centre's_charge": 2.06, "centre's_neighbours": [{"atoms": "Si6–O5", "group": "O(Si), which leaves", "length_ang": 1.645, "bond_order": 0.68, "charge": -1.03, "hydrogen_bonds_accepted": 0}, {"atoms": "Si6–F7", "group": "F", "length_ang": 1.642, "bond_order": 0.58, "charge": -0.58, "hydrogen_bonds_accepted": 1, "angle_from_the_leaving_atom": 120}, {"atoms": "Si6–F8", "group": "F", "length_ang": 1.624, "bond_order": 0.62, "charge": -0.59, "hydrogen_bonds_accepted": 0, "angle_from_the_leaving_atom": 121}, {"atoms": "Si6–F9", "group": "F", "length_ang": 1.684, "bond_order": 0.53, "charge": -0.63, "hydrogen_bonds_accepted": 0, "angle_from_the_leaving_atom": 93}, {"atoms": "Si6–F10", "group": "F", "length_ang": 1.728, "bond_order": 0.47, "charge": -0.59, "hydrogen_bonds_accepted": 1, "angle_from_the_leaving_atom": 90}]}, {"point": "saddle 2", "what": "Between the two ends of its descents, Si6–O13 forms and H21 moves from O13 to O12.", "unstable_mode_per_cm": "67i", "that_mode_mostly_changes": ["Si6–O13"], "free_energy_at_25_C_kJ_per_mol": {"ωB97M-V": 27.9, "PBE0-D3(BJ)": 37.7, "r²SCAN-D4": 26.7, "LC-ωPBE-D3(BJ)": 34.3, "ωB97M-V in C-PCM": 41.5}, "energy_without_thermal_terms_by_ωB97M-V_kJ_per_mol": -49.0, "centre": "Si6", "centre's_charge": 2.04, "centre's_neighbours": [{"atoms": "Si6–O5", "group": "O(Si), which leaves", "length_ang": 1.726, "bond_order": 0.57, "charge": -0.99, "hydrogen_bonds_accepted": 1}, {"atoms": "Si6–F7", "group": "F", "length_ang": 1.647, "bond_order": 0.59, "charge": -0.61, "hydrogen_bonds_accepted": 0, "angle_from_the_leaving_atom": 150}, {"atoms": "Si6–F8", "group": "F", "length_ang": 1.624, "bond_order": 0.6, "charge": -0.6, "hydrogen_bonds_accepted": 0, "angle_from_the_leaving_atom": 105}, {"atoms": "Si6–F9", "group": "F", "length_ang": 1.67, "bond_order": 0.54, "charge": -0.63, "hydrogen_bonds_accepted": 0, "angle_from_the_leaving_atom": 88}, {"atoms": "Si6–F10", "group": "F", "length_ang": 1.678, "bond_order": 0.53, "charge": -0.62, "hydrogen_bonds_accepted": 0, "angle_from_the_leaving_atom": 88}, {"atoms": "Si6–O13", "group": "OH₂", "length_ang": 2.822, "bond_order": 0.07, "charge": -0.66, "hydrogen_bonds_accepted": 1, "angle_from_the_leaving_atom": 74}], "other_changing_bonds": [{"atoms": "O12–H21", "length_ang": 1.095, "bond_order": 0.54}, {"atoms": "O13–H21", "length_ang": 1.361, "bond_order": 0.29}]}, {"point": "intermediate 2", "what": "an adduct", "molecules": "Si₂H₅O₅F₄⁻ + Cl⁻ + 2 H₃O⁺", "free_energy_at_25_C_kJ_per_mol": {"ωB97M-V": 22.0, "PBE0-D3(BJ)": 36.9, "r²SCAN-D4": 24.4, "LC-ωPBE-D3(BJ)": 28.9, "ωB97M-V in C-PCM": 35.2}, "energy_without_thermal_terms_by_ωB97M-V_kJ_per_mol": -61.9, "centre": "Si6", "centre's_charge": 1.98, "centre's_neighbours": [{"atoms": "Si6–O5", "group": "O(Si), which leaves", "length_ang": 1.75, "bond_order": 0.53, "charge": -0.98, "hydrogen_bonds_accepted": 1}, {"atoms": "Si6–F7", "group": "F", "length_ang": 1.675, "bond_order": 0.53, "charge": -0.63, "hydrogen_bonds_accepted": 0, "angle_from_the_leaving_atom": 93}, {"atoms": "Si6–F8", "group": "F", "length_ang": 1.729, "bond_order": 0.47, "charge": -0.59, "hydrogen_bonds_accepted": 1, "angle_from_the_leaving_atom": 92}, {"atoms": "Si6–F9", "group": "F", "length_ang": 1.672, "bond_order": 0.53, "charge": -0.63, "hydrogen_bonds_accepted": 0, "angle_from_the_leaving_atom": 95}, {"atoms": "Si6–F10", "group": "F", "length_ang": 1.674, "bond_order": 0.54, "charge": -0.64, "hydrogen_bonds_accepted": 0, "angle_from_the_leaving_atom": 94}, {"atoms": "Si6–O13", "group": "OH₂", "length_ang": 1.948, "bond_order": 0.36, "charge": -0.66, "hydrogen_bonds_accepted": 0, "angle_from_the_leaving_atom": 177}]}, {"point": "saddle 3", "what": "Between the two ends of its descents, H18 moves from O14 to O5.", "unstable_mode_per_cm": "469i", "that_mode_mostly_changes": ["O5–H18", "O14–H18"], "free_energy_at_25_C_kJ_per_mol": {"ωB97M-V": 13.3, "PBE0-D3(BJ)": 25.6, "r²SCAN-D4": 13.4, "LC-ωPBE-D3(BJ)": 17.2, "ωB97M-V in C-PCM": 28.1}, "energy_without_thermal_terms_by_ωB97M-V_kJ_per_mol": -63.5, "note": "By ωB97M-V, with the thermal terms, it lies under a neighbouring minimum, and so is no barrier from that side.", "centre": "Si6", "centre's_charge": 2.0, "centre's_neighbours": [{"atoms": "Si6–O5", "group": "O(Si), which leaves", "length_ang": 1.841, "bond_order": 0.44, "charge": -0.92, "hydrogen_bonds_accepted": 1}, {"atoms": "Si6–F7", "group": "F", "length_ang": 1.662, "bond_order": 0.55, "charge": -0.63, "hydrogen_bonds_accepted": 0, "angle_from_the_leaving_atom": 91}, {"atoms": "Si6–F8", "group": "F", "length_ang": 1.662, "bond_order": 0.54, "charge": -0.63, "hydrogen_bonds_accepted": 0, "angle_from_the_leaving_atom": 88}, {"atoms": "Si6–F9", "group": "F", "length_ang": 1.693, "bond_order": 0.5, "charge": -0.62, "hydrogen_bonds_accepted": 0, "angle_from_the_leaving_atom": 87}, {"atoms": "Si6–F10", "group": "F", "length_ang": 1.667, "bond_order": 0.55, "charge": -0.63, "hydrogen_bonds_accepted": 0, "angle_from_the_leaving_atom": 175}, {"atoms": "Si6–O13", "group": "OH₂", "length_ang": 1.936, "bond_order": 0.37, "charge": -0.68, "hydrogen_bonds_accepted": 0, "angle_from_the_leaving_atom": 88}], "other_changing_bonds": [{"atoms": "O5–H18", "length_ang": 1.216, "bond_order": 0.4}, {"atoms": "O14–H18", "length_ang": 1.201, "bond_order": 0.42}]}, {"point": "intermediate 3", "what": "an adduct", "molecules": "Si₂H₆O₅F₄ + Cl⁻ + H₃O⁺ + H₂O", "free_energy_at_25_C_kJ_per_mol": {"ωB97M-V": 12.2, "PBE0-D3(BJ)": 27.3, "r²SCAN-D4": 17.4, "LC-ωPBE-D3(BJ)": 20.9, "ωB97M-V in C-PCM": 25.6}, "energy_without_thermal_terms_by_ωB97M-V_kJ_per_mol": -76.9, "centre": "Si6", "centre's_charge": 2.01, "centre's_neighbours": [{"atoms": "Si6–O5", "group": "OH(Si), which leaves", "length_ang": 2.01, "bond_order": 0.32, "charge": -0.83, "hydrogen_bonds_accepted": 0}, {"atoms": "Si6–F7", "group": "F", "length_ang": 1.653, "bond_order": 0.55, "charge": -0.63, "hydrogen_bonds_accepted": 0, "angle_from_the_leaving_atom": 85}, {"atoms": "Si6–F8", "group": "F", "length_ang": 1.648, "bond_order": 0.57, "charge": -0.62, "hydrogen_bonds_accepted": 0, "angle_from_the_leaving_atom": 178}, {"atoms": "Si6–F9", "group": "F", "length_ang": 1.673, "bond_order": 0.53, "charge": -0.6, "hydrogen_bonds_accepted": 1, "angle_from_the_leaving_atom": 87}, {"atoms": "Si6–F10", "group": "F", "length_ang": 1.664, "bond_order": 0.54, "charge": -0.62, "hydrogen_bonds_accepted": 0, "angle_from_the_leaving_atom": 85}, {"atoms": "Si6–O13", "group": "OH₂", "length_ang": 1.857, "bond_order": 0.43, "charge": -0.68, "hydrogen_bonds_accepted": 0, "angle_from_the_leaving_atom": 86}]}, {"point": "saddle 4", "what": "Between the two ends of its descents, Si6–O5 breaks.", "unstable_mode_per_cm": "44i", "that_mode_mostly_changes": ["O5–Si6"], "free_energy_at_25_C_kJ_per_mol": {"ωB97M-V": 20.0, "PBE0-D3(BJ)": 30.0, "r²SCAN-D4": 23.3, "LC-ωPBE-D3(BJ)": 28.7, "ωB97M-V in C-PCM": 31.1}, "energy_without_thermal_terms_by_ωB97M-V_kJ_per_mol": -61.3, "centre": "Si6", "centre's_charge": 2.08, "centre's_neighbours": [{"atoms": "Si6–O5", "group": "OH(Si), which leaves", "length_ang": 3.157, "bond_order": 0.03, "charge": -0.91, "hydrogen_bonds_accepted": 0}, {"atoms": "Si6–F7", "group": "F", "length_ang": 1.65, "bond_order": 0.58, "charge": -0.61, "hydrogen_bonds_accepted": 0, "angle_from_the_leaving_atom": 90}, {"atoms": "Si6–F8", "group": "F", "length_ang": 1.61, "bond_order": 0.62, "charge": -0.59, "hydrogen_bonds_accepted": 0, "angle_from_the_leaving_atom": 173}, {"atoms": "Si6–F9", "group": "F", "length_ang": 1.619, "bond_order": 0.61, "charge": -0.59, "hydrogen_bonds_accepted": 0, "angle_from_the_leaving_atom": 69}, {"atoms": "Si6–F10", "group": "F", "length_ang": 1.631, "bond_order": 0.59, "charge": -0.58, "hydrogen_bonds_accepted": 0, "angle_from_the_leaving_atom": 67}, {"atoms": "Si6–O13", "group": "OH₂", "length_ang": 1.844, "bond_order": 0.45, "charge": -0.69, "hydrogen_bonds_accepted": 0, "angle_from_the_leaving_atom": 83}]}, {"point": "the products' complex", "molecules": "SiH₂OF₄ + SiH₄O₄ + Cl⁻ + H₃O⁺ + H₂O", "free_energy_at_25_C_kJ_per_mol": {"ωB97M-V": 16.0, "PBE0-D3(BJ)": 23.9, "r²SCAN-D4": 19.2, "LC-ωPBE-D3(BJ)": 23.4, "ωB97M-V in C-PCM": 27.9}, "energy_without_thermal_terms_by_ωB97M-V_kJ_per_mol": -62.6, "centre": "Si6", "centre's_charge": 2.09, "centre's_neighbours": [{"atoms": "Si6–O5", "group": "OH(Si), which leaves", "length_ang": 3.697, "bond_order": 0, "charge": -0.92, "hydrogen_bonds_accepted": 0}, {"atoms": "Si6–F7", "group": "F", "length_ang": 1.65, "bond_order": 0.58, "charge": -0.62, "hydrogen_bonds_accepted": 0}, {"atoms": "Si6–F8", "group": "F", "length_ang": 1.613, "bond_order": 0.62, "charge": -0.59, "hydrogen_bonds_accepted": 0}, {"atoms": "Si6–F9", "group": "F", "length_ang": 1.614, "bond_order": 0.62, "charge": -0.59, "hydrogen_bonds_accepted": 0}, {"atoms": "Si6–F10", "group": "F", "length_ang": 1.622, "bond_order": 0.6, "charge": -0.58, "hydrogen_bonds_accepted": 1}, {"atoms": "Si6–O13", "group": "OH₂", "length_ang": 1.849, "bond_order": 0.44, "charge": -0.7, "hydrogen_bonds_accepted": 0}]}], "barrier": {"at_25_C_kJ_per_mol": {"ωB97M-V": 27.9, "PBE0-D3(BJ)": 37.7, "r²SCAN-D4": 26.7, "LC-ωPBE-D3(BJ)": 34.3, "ωB97M-V in C-PCM": 41.5}, "range_over_the_methods_kJ_per_mol": 14.8, "that_range_as_percent_of_ωB97M-V's_barrier": 53, "by_ωB97M-V_it_runs": "from the separate reactants to saddle 2", "its_parts_by_ωB97M-V_kJ_per_mol": {"energy_in_a_vacuum": -13.3, "the_continuum": -35.8, "zero_point_energy": 15.9, "thermal_enthalpy": -2.6, "minus_T_times_entropy": 63.7}, "the_same_rise_by_the_structures'_B3LYP-D4_kJ_per_mol": 29.3}, "rates": [{"celsius": 25, "barrier_by_ωB97M-V_kJ_per_mol": 27.9, "log10_of_the_rate_per_second_with_1_mol_per_L_of_etchant_with_its_parts_together": {"ωB97M-V": 7.9, "PBE0-D3(BJ)": 6.2, "r²SCAN-D4": 8.1, "LC-ωPBE-D3(BJ)": 6.8, "ωB97M-V in C-PCM": 5.5}}, {"celsius": 80, "barrier_by_ωB97M-V_kJ_per_mol": 39.6, "log10_of_the_rate_per_second_with_1_mol_per_L_of_etchant_with_its_parts_together": {"ωB97M-V": 7.0, "PBE0-D3(BJ)": 5.6, "r²SCAN-D4": 7.2, "LC-ωPBE-D3(BJ)": 6.1, "ωB97M-V in C-PCM": 5.0}}], "net_reaction": {"about": "That bond's reaction with the neutral reagent, between separate molecules in the continuum with no explicit water, each at 1 mol/L but for water, which is pure. Against eight measured equilibria, ωB97M-V's net reactions are 28 kJ/mol (109%) too favourable for the four in which HF replaces a borate's OH, and 6 (47%) off on average for the rest. Against the NBS tables (Wagman et al., J. Phys. Chem. Ref. Data 11, Suppl. 2, 1982), ωB97M-V in SMD hydrates a lone HF 14 kJ/mol (43%) too weakly, and a water 4 kJ/mol (16%) too strongly, which by itself makes the side with HF too high.", "smiles": "F + O[Si](O)(O)O[Si](F)(F)F >> F[Si](F)(F)F + O[Si](O)(O)O", "free_energy_at_25_C_kJ_per_mol": {"ωB97M-V": -12.5, "PBE0-D3(BJ)": -11.0, "r²SCAN-D4": -15.7, "LC-ωPBE-D3(BJ)": -8.5, "CCSD(T)": -12.9, "ωB97M-V in C-PCM": -8.7}, "energy_without_thermal_terms_by_ωB97M-V_kJ_per_mol": -4.9}, "other_saddles_or_held_points": {"about": "These are the structures' own B3LYP-D4 energies, with no thermal terms, above the reactants' complex. None is on the paths above.", "list": [{"between": ["an adduct", "an adduct"], "is_a_saddle": true, "energy_kJ_per_mol": 22.3, "changing_bonds_ang": ["Si–Cl 3.57"]}, {"between": ["intermediate 3", "an adduct"], "is_a_saddle": true, "energy_kJ_per_mol": 23.1, "changing_bonds_ang": ["O–H 1.23", "O–H 1.19"]}, {"between": ["an adduct", "an adduct"], "is_a_saddle": true, "energy_kJ_per_mol": 27.3, "changing_bonds_ang": ["O–H 1.15", "O–H 1.28"]}, {"between": ["the products' complex", "an adduct"], "is_a_saddle": true, "energy_kJ_per_mol": 30.0, "changing_bonds_ang": ["O–Si 3.06"]}, {"between": ["intermediate 1", "an adduct"], "is_a_saddle": true, "energy_kJ_per_mol": 35.7, "changing_bonds_ang": ["O–H 1.16", "Si–Cl 2.50", "O–H 1.27"]}, {"between": ["intermediate 1", "an adduct"], "is_a_saddle": true, "energy_kJ_per_mol": 36.1, "changing_bonds_ang": ["Si–Cl 3.37"]}, {"between": ["the products' complex", "an adduct"], "is_a_saddle": false, "energy_kJ_per_mol": 40.7, "changing_bonds_ang": ["O–Si 3.37"]}]}, "starts_in_the_search": 9989, "series": ["Si–OSi(OH)₃, with OH or F on the centre, in which what changes is the number of F groups on the centre", "SiF–OSi(OH)₃, with F or OSi(OH)₃ on the centre, in which what changes is the number of OSi(OH)₃ groups on the centre", "SiF₃ bound to another Si through O, in which what changes is the group that leaves", "SiF₃ bound to a glass's dopant through O, in which what changes is the group that leaves", "MF₃–OM(OH)₃, in which what changes is the element M", "MF₃–OSi(OH)₃, in which what changes is the element M", "SiF₃–OSi(OH)₃ with each etchant"], "structures_ang": {"the separate cluster": ["O -0.281 1.280 1.276", "Si -0.908 -0.029 0.536", "O -2.305 0.234 -0.246", "O -1.263 -1.268 1.523", "O 0.275 -0.456 -0.522", "Si 1.671 -0.263 -1.237", "F 1.926 1.240 -1.670", "F 1.758 -1.148 -2.545", "F 2.882 -0.685 -0.307", "H -0.795 1.749 1.951", "H -2.367 0.950 -0.896", "H -0.592 -1.604 2.136"], "the reactants' complex": ["O -3.094 -1.831 -0.123", "Si -1.637 -1.147 -0.324", "O -0.573 -1.932 0.651", "O -1.248 -1.138 -1.887", "O -1.605 0.379 0.284", "Si -2.021 1.459 1.363", "F -3.592 1.460 1.589", "F -1.642 2.923 0.902", "F -1.379 1.196 2.785", "F 1.084 1.794 1.216", "Cl 1.467 -0.096 -2.797", "O 1.614 -0.693 1.472", "O 3.205 -1.119 -0.427", "O 1.040 2.395 -1.073", "H -3.805 -1.672 -0.762", "H -0.423 -2.884 0.536", "H -0.365 -0.793 -2.192", "H 1.402 0.290 1.412", "H 1.163 1.590 -1.649", "H 2.300 -0.898 0.702", "H 0.773 -1.186 1.232", "H 3.409 -2.061 -0.542", "H 2.699 -0.854 -1.236", "H 0.168 2.756 -1.304", "H 1.058 2.063 0.173"], "saddle 1": ["O -3.116 -1.881 -0.056", "Si -1.650 -1.226 -0.302", "O -0.585 -2.049 0.647", "O -1.302 -1.269 -1.880", "O -1.536 0.298 0.262", "Si -1.740 1.468 1.331", "F -3.346 1.492 1.537", "F -1.541 2.959 0.808", "F -1.313 1.208 2.843", "F 0.504 1.590 1.190", "Cl 1.355 0.002 -2.795", "O 1.533 -0.697 1.477", "O 3.184 -0.920 -0.423", "O 1.248 2.340 -0.975", "H -3.861 -1.638 -0.627", "H -0.477 -3.007 0.542", "H -0.456 -0.864 -2.201", "H 1.168 0.251 1.415", "H 1.241 1.552 -1.623", "H 2.236 -0.806 0.711", "H 0.761 -1.292 1.234", "H 3.489 -1.834 -0.544", "H 2.667 -0.704 -1.237", "H 0.628 3.010 -1.317", "H 0.908 2.015 -0.015"], "intermediate 1": ["O 0.076 3.583 0.971", "Si 0.310 1.975 0.916", "O 0.789 1.552 2.404", "O 1.546 1.567 -0.121", "O -1.015 1.143 0.481", "Si -1.948 0.861 -0.844", "F -1.384 -0.092 -2.057", "F -3.470 1.420 -0.939", "F -1.375 2.220 -1.657", "F -2.572 -0.566 -0.095", "Cl 1.149 -1.547 2.654", "O 0.468 -2.138 -1.520", "O -0.923 -2.410 0.648", "O 2.279 -0.934 -0.099", "H -0.403 4.020 0.250", "H 0.901 0.592 2.595", "H 1.530 1.911 -1.030", "H -1.607 -1.693 0.481", "H 2.064 0.059 -0.166", "H 0.688 -2.853 -2.141", "H -0.090 -1.497 -2.004", "H -0.292 -2.097 1.378", "H -0.374 -2.452 -0.210", "H 1.641 -1.417 -0.729", "H 2.012 -1.207 0.835"], "saddle 2": ["O -1.593 1.428 -0.415", "Si -0.701 0.718 -1.601", "O -0.419 1.690 -2.874", "O -1.453 -0.569 -2.250", "O 0.666 0.213 -0.829", "Si 1.935 1.067 -0.029", "F 2.520 1.852 1.296", "F 3.151 1.118 -1.105", "F 2.358 -0.379 0.690", "F 1.196 2.500 -0.492", "Cl -1.857 -2.822 -0.051", "O -0.740 -1.357 2.359", "O -0.207 0.975 1.806", "O 0.962 -2.316 -0.752", "H -2.492 1.745 -0.589", "H 0.083 2.504 -2.715", "H -1.744 -1.282 -1.640", "H -1.160 -1.807 1.561", "H 0.030 -2.642 -0.488", "H -1.383 -1.399 3.090", "H -0.521 -0.308 2.133", "H -0.220 1.582 2.563", "H -0.879 1.297 1.154", "H 0.896 -1.279 -0.801", "H 1.574 -2.528 -0.021"], "intermediate 2": ["O -0.545 -2.296 -0.320", "Si 0.708 -1.443 -0.979", "O 2.161 -1.933 -0.420", "O 0.571 -1.613 -2.592", "O 0.544 0.062 -0.393", "Si -0.452 1.441 -0.800", "F 0.483 2.495 0.105", "F -1.445 1.208 0.595", "F -1.572 0.571 -1.687", "F 0.406 1.815 -2.188", "Cl 0.405 -1.033 3.829", "O -1.658 -1.096 1.691", "O -1.585 2.986 -1.156", "O 1.789 0.543 1.776", "H -0.697 -3.228 -0.542", "H 2.501 -2.808 -0.663", "H 1.296 -1.321 -3.165", "H 1.657 1.496 1.944", "H -0.981 -1.106 2.456", "H -1.284 -1.683 0.949", "H -1.653 -0.162 1.313", "H -1.126 3.842 -1.213", "H -2.144 2.912 -1.950", "H 1.316 0.018 2.528", "H 1.306 0.331 0.882"], "saddle 3": ["O -1.255 2.392 0.360", "Si 0.201 1.680 0.409", "O 1.371 2.802 0.329", "O 0.260 0.834 1.837", "O 0.190 0.634 -0.862", "Si 1.609 -0.391 -1.428", "F 2.147 0.838 -2.409", "F 0.596 -1.058 -2.565", "F 2.436 0.181 -0.066", "F 2.870 -1.409 -1.818", "Cl -2.025 -2.512 0.028", "O -1.599 -0.819 2.436", "O 0.969 -1.792 -0.255", "O -1.988 0.022 -1.704", "H -1.532 2.990 1.069", "H 2.291 2.503 0.247", "H 1.118 0.491 2.138", "H -0.894 0.354 -1.338", "H -1.325 -1.384 3.184", "H -0.831 -0.163 2.222", "H -1.754 -1.422 1.623", "H 0.000 -2.017 -0.220", "H 1.276 -1.732 0.666", "H -2.166 -0.836 -1.228", "H -1.966 -0.187 -2.654"], "intermediate 3": ["O 1.277 -0.359 -1.805", "Si -0.061 0.549 -2.088", "O 0.454 1.876 -2.862", "O -1.231 -0.224 -2.890", "O -0.640 0.924 -0.567", "Si -1.991 -0.058 0.550", "F -2.452 1.453 1.039", "F -3.055 -0.869 1.513", "F -2.982 -0.022 -0.798", "F -1.225 -1.434 0.012", "Cl 1.106 2.395 1.377", "O 1.156 -1.863 2.059", "O -0.737 0.008 1.918", "O 2.447 -0.214 0.544", "H 1.889 -0.575 -2.528", "H -0.189 2.485 -3.259", "H -2.063 -0.391 -2.407", "H 2.119 0.683 0.867", "H 0.972 -2.734 1.668", "H 1.535 -2.037 2.937", "H -0.102 1.581 -0.027", "H -0.101 -0.760 1.993", "H -0.191 0.836 1.991", "H 2.057 -0.333 -0.382", "H 2.010 -0.916 1.146"], "saddle 4": ["O 1.510 0.024 -1.707", "Si 0.235 0.967 -2.197", "O 0.704 1.980 -3.385", "O -0.947 0.107 -2.914", "O -0.335 1.686 -0.860", "Si -2.377 -0.091 0.765", "F -3.521 0.142 -0.400", "F -3.255 -1.073 1.690", "F -2.463 1.461 1.219", "F -1.463 -0.966 -0.264", "Cl 1.070 2.050 1.922", "O 0.728 -2.221 1.762", "O -0.973 -0.198 1.956", "O 2.286 -0.415 0.710", "H 2.083 -0.380 -2.380", "H 1.427 2.604 -3.218", "H -1.425 -0.522 -2.351", "H 1.983 0.425 1.186", "H 1.043 -2.630 2.586", "H 0.471 -2.956 1.179", "H 0.218 1.908 -0.077", "H -0.397 -1.019 1.922", "H -0.351 0.589 2.020", "H 2.006 -0.295 -0.264", "H 1.741 -1.179 1.098"], "the products' complex": ["O 1.481 0.035 -1.698", "Si 0.322 1.077 -2.270", "O 0.892 1.943 -3.529", "O -0.935 0.287 -2.944", "O -0.142 1.989 -1.016", "Si -2.449 -0.215 0.852", "F -3.756 -0.150 -0.154", "F -3.112 -1.332 1.808", "F -2.555 1.359 1.195", "F -1.484 -0.792 -0.317", "Cl 1.011 2.054 1.899", "O 0.718 -2.233 1.797", "O -0.997 -0.225 1.998", "O 2.247 -0.413 0.720", "H 1.949 -0.533 -2.331", "H 1.640 2.542 -3.385", "H -1.454 -0.280 -2.351", "H 1.938 0.425 1.197", "H 1.058 -2.643 2.610", "H 0.452 -2.967 1.216", "H 0.304 2.016 -0.139", "H -0.413 -1.042 1.987", "H -0.384 0.569 1.994", "H 1.959 -0.290 -0.252", "H 1.712 -1.182 1.112"]}, "run_times": ["search by a learned potential (OrbMol-v2) plus a model of solvation (25 atoms): 777 s on 32 vCPUs (AMD EPYC).", "convergence of saddles, with the descents to their ends, by B3LYP-D4 in C-PCM water, in PySCF, 13 runs (25 atoms): 276 to 906 s each on 16 vCPUs (AMD EPYC, Intel Xeon).", "relaxation of the lowest candidates by B3LYP-D4 in C-PCM water, in PySCF, 5 runs (25 atoms): 401 to 506 s each on 16 vCPUs (AMD EPYC, Intel Xeon).", "vibrations by B3LYP-D4 in C-PCM water, in PySCF, 9 runs (25 atoms): 469 to 677 s each on 32 vCPUs (AMD EPYC, Intel Xeon).", "search by a learned potential (OrbMol-v2) plus a model of solvation, 2 runs (12 to 13 atoms): 83 to 255 s each on 16 vCPUs (Intel Xeon).", "relaxation of the lowest candidates by B3LYP-D4 in C-PCM water, in PySCF, 5 runs (2 to 13 atoms): 12 to 435 s each on 4 vCPUs (AMD EPYC, Intel Xeon).", "vibrations by B3LYP-D4 in C-PCM water, in PySCF (12 atoms): 113 s on 16 vCPUs (AMD EPYC).", "vibrations by B3LYP-D4 in C-PCM water, in PySCF, 4 runs (2 to 13 atoms): 7 to 166 s each on 4 vCPUs (AMD EPYC).", "search by a learned potential (OrbMol-v2) plus a model of solvation, 3 runs (2 to 9 atoms): 11 to 208 s each on 4 vCPUs (AMD EPYC, Intel Xeon).", "def2-TZVPD single points in PySCF, in four functionals in SMD water, and in ωB97M-V also in C-PCM and a vacuum, 9 runs (25 atoms): 551 to 849 s each on 8 vCPUs (AMD EPYC, Intel Xeon).", "def2-TZVPD single points in PySCF, in four functionals in SMD water, and in ωB97M-V also in C-PCM and a vacuum, 5 runs (2 to 13 atoms): 11 to 238 s each on 4 vCPUs (AMD EPYC, Intel Xeon)."]}